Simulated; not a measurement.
{"formula": "KGaSb4", "space_group": "Pnma", "property": "effective masses", "method": {"name": "r²SCAN+rVV10 without spin–orbit coupling or phonons, as the bare bands' conductivity masses, averaged over each edge's carriers at 300 K", "program": "The DFT code and BoltzTraP2 26.3.1", "known_error": "In our tests against HSE06 with spin–orbit coupling, r²SCAN's mean masses were 8% off for the electrons of 12 semiconductors and 13% off for the holes of nine, which were mostly too light."}, "notes": ["A carrier's mass is the harmonic mean over directions.", "The distance to the next band is the least at one k-point, among the states within 0.1 eV of the edge.", "Spin–orbit coupling on its heavy atoms can change the masses markedly.", "The remaining notes are on the crystal's structure and ground state.", "Without spin–orbit coupling, a narrow gap in r²SCAN+rVV10 of a compound of Sb, Te, Hg or Tl can be too wide as well as too narrow."], "values": {"electron_mass_mₑ": 0.14, "electron_masses_by_direction_mₑ": {"along b": 0.085, "along a": 0.11, "along c": 3.2}, "electron_density_of_states_mass_mₑ": 0.32, "effective_density_of_conduction_states_at_300_K_per_cm3": 4.4e+18, "conduction_bottom_at": "Γ", "distance_to_the_next_conduction_band_eV": 0.0, "hole_mass_mₑ": 0.35, "hole_masses_by_direction_mₑ": {"along a": 0.17, "along b": 0.69, "along c": 0.9}, "hole_density_of_states_mass_mₑ": 0.51, "effective_density_of_valence_states_at_300_K_per_cm3": 9e+18, "valence_top_at": "Γ", "distance_to_the_next_valence_band_eV": 0.02}, "structure": {"cell": {"a": 10.384, "b": 4.218, "c": 17.774}, "sites": [["K", "4c", 0.1835, 0.25, 0.0664], ["Ga", "4c", 0.3127, 0.25, 0.8698], ["Sb", "4c", 0.0317, 0.25, 0.5513], ["Sb", "4c", 0.3349, 0.25, 0.4], ["Sb", "4c", 0.382, 0.25, 0.7258], ["Sb", "4c", 0.4349, 0.25, 0.2514]], "relaxed_in": "r²SCAN+rVV10", "starting_structure": "a calculated one from the Materials Project"}, "ground_state": {"method": "r²SCAN+rVV10", "program": "dft", "energy_above_hull_meV_per_atom": 0, "magnetic_order": "none"}, "run_times": {"this_property": ["r²SCAN+rVV10 single point with band energies, 6 runs (24 atoms, 36 k-points): from 22 s (bands at 22 k-points) to 2.0 min (bands at 320 k-points) on 16 vCPUs, summing to 8.0 min.", "BoltzTraP2, band interpolation and Boltzmann transport (24 atoms, 10 bands, 608 irreducible k-points): 11 s on 4 vCPUs (AMD EPYC).", "Together these used 2.2 vCPU-hours."]}}